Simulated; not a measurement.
{"formula": "C6H5N3", "space_group": "P2_1/m", "property": "Bader charges", "method": {"name": "r²SCAN+rVV10, with Bader's analysis of an all-electron density by linearised augmented plane waves (LAPW), on the structure that was relaxed by PAW", "program": "dft", "known_error": "We give no figure for the error by LAPW, which is used since the crystal has a C–C bond under 1.3 Å. How the electrons of a short C–C bond, triple or double, are divided between its two carbons is sensitive to the method and the basis, so those carbons' own charges are less sure than an element's mean."}, "notes": ["Sites are numbered by element in the order of the structure's list, and are given only where an element's atoms differ by 0.05 e or more.", "A Bader charge is not an oxidation state: in a salt it's usually smaller, and in an alloy it also counts how the atoms share the space.", "Our own script averages the atoms' charges, and gives any maximum of the density on a bond between two like atoms of a non-metal or metalloid to those atoms.", "The remaining notes are on the crystal's structure and ground state.", "In a crystal of molecules, the gap in r²SCAN+rVV10 was typically 35 to 45% narrower than by G₀W₀ in our tests."], "caution": "The crystal's structure or ground state is in some doubt; see the notes after the results.", "structure": {"cell": {"a": 3.784, "b": 7.747, "c": 9.302, "beta": 84.87}, "sites": [["C", "2e", 0.0952, 0.25, 0.1547], ["C", "2e", 0.2834, 0.25, 0.0169], ["C", "2e", 0.4316, 0.25, 0.8964], ["C", "2e", 0.6938, 0.25, 0.4098], ["C", "4f", 0.0134, 0.5974, 0.7738], ["H", "2e", 0.5562, 0.25, 0.789], ["H", "4f", 0.0578, 0.5264, 0.1773], ["H", "4f", 0.3799, 0.1349, 0.5701], ["N", "2e", 0.4883, 0.25, 0.5346], ["N", "4f", 0.2092, 0.5952, 0.6488]], "relaxed_in": "r²SCAN+rVV10", "starting_structure": "a measured one from the Crystallography Open Database"}, "values": {"mean_charges_e": {"C": 0.42, "H": 0.26, "N": -1.28}, "charges_of_unlike_sites_e": {"C1": 0.07, "C2": -0.41, "C3": 0.04, "C4": 1.58, "C5": 0.63, "H1": 0.17, "H2": 0.07, "H3": 0.49, "N1": -1.31, "N2": -1.26}, "mean_basin_volumes_Å3": {"C": 10.7, "H": 4.6, "N": 15.9}}, "ground_state": {"method": "r²SCAN+rVV10", "program": "dft", "energy_above_hull_meV_per_atom": 308, "magnetic_order": "none"}, "notes_on_the_results": {"notes": ["The remaining notes are on the crystal's structure and ground state.", "Its volume ends 6% smaller and its cell's a ends 13% shorter than in the measured structure from which it began. The calculation leaves out thermal and zero-point expansion."]}, "run_times": {"this_property": ["r²SCAN+rVV10 all-electron LAPW single point with Bader charges (28 atoms, 144 k-points): 75 s on 16 vCPUs (Intel Xeon)."]}}